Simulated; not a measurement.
{"formula": "Sr(OH)2", "space_group": "Pnma", "property": "relaxed structure and ground state", "method": {"name": "r²SCAN", "program": "ABINIT 10.8.3", "in_general": "The crystal is relaxed with density functional theory in ABINIT, a plane-wave PAW code, using r²SCAN, a meta-GGA functional, with spin. DFT starts from a learned potential's guess (PET-MAD or PET-OMat) where that lies near the starting structure, and from the starting structure too where the guess goes far. A few collinear magnetic orders are tried wherever a moment survives, and the relaxation keeps the starting symmetry unless such an order lowers it. All this is at 0 K, for perfectly ordered crystals, without zero-point energy, spin–orbit coupling, a Hubbard U or long-range dispersion forces. ABINIT's PAW files are the JTH set, which was made with PBE.", "caveats": ["With this program's PAW files, the formation energies of some oxides, nitrides and fluorides lay 0.04 to 0.07 eV per atom from another program's in tests."]}, "values": {"volume_Å3_per_atom": 11.61, "density_g_per_cm3": 3.48, "formation_energy_eV_per_atom": -1.967, "band_gap_eV": 4.78, "least_direct_gap_eV": 4.94, "magnetic_order": "none"}, "structure": {"cell": {"a": 9.832, "b": 3.909, "c": 6.042}, "sites": [["Sr", "4c", 0.1601, 0.25, 0.1019], ["O", "4c", 0.3736, 0.25, 0.8711], ["O", "4c", 0.394, 0.25, 0.3475], ["H", "4c", 0.4092, 0.25, 0.1882], ["H", "4c", 0.4719, 0.25, 0.8727]], "relaxed_in": "r²SCAN", "starting_structure": "a calculated one from the Materials Project", "before_relaxation": {"space_group": "Pnma", "cell": {"a": 9.838, "b": 3.913, "c": 6.011}, "sites": [["Sr", "4c", 0.1595, 0.25, 0.1024], ["O", "4c", 0.3752, 0.25, 0.8731], ["O", "4c", 0.3937, 0.25, 0.3457], ["H", "4c", 0.4079, 0.25, 0.1849], ["H", "4c", 0.4735, 0.25, 0.8713]]}}, "notes_on_the_results": {"notes": ["Relaxed Sr(OH)₂: space group Pnma, 20 atoms in the primitive cell, 11.61 Å³ per atom, 3.48 g/cm³", "Neighbours: Sr has 7 O at 2.52 to 2.74 Å. O1 has 1 H at 0.97 Å and 3 Sr (1 at 2.52 and 2 at 2.56 Å). O2 has 1 H at 0.97 Å and 4 Sr (2 at 2.54, 1 at 2.63 and 1 at 2.74 Å). H1 has 1 O at 0.97 Å, and faces 1 O at 1.95 Å (O–H···O 161°). H2 has 1 O at 0.97 Å, and faces 2 O at 2.71 Å (O–H···O 119°). The shortest Sr–Sr distance is 3.91 Å.", "Formation energy: −1.967 eV per atom, from fcc Sr (space group Fm-3m, ferromagnetic in r²SCAN, unlike the real metal; the moments lower it by about 8 meV per atom), O₂ molecules and H₂ molecules.", "Magnetism: no moments survive from a start with parallel spins.", "Band gap (r²SCAN): 4.78 eV, indirect, from the zone-boundary point k = (0, 0, 0.5) to Γ. The least direct gap is 4.94 eV, at Γ. Here k is in the reciprocal axes of the conventional cell."]}, "run_times": {"this_calculation": ["ABINIT, r²SCAN single point, 2 runs (20 atoms): 3.8 min (108 k-points) and 3.9 min (24 k-points, spin-polarised, light settings) on 16 vCPUs (AMD EPYC).", "The learned potential PET-OMat, finite-difference Hessian to precondition DFT's relaxation (20 atoms): 9 s on 4 vCPUs (Intel Xeon).", "ABINIT, r²SCAN relaxation (20 atoms, 24 k-points, 3 steps): 5.1 min on 16 vCPUs (AMD EPYC).", "ABINIT, r²SCAN single point with band energies (20 atoms, 40 k-points, bands at 101 k-points): 5.0 min on 16 vCPUs (AMD EPYC).", "Together these used 4.8 vCPU-hours."]}}